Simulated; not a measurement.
{"formula": "TlBiTe2", "space_group": "R-3m", "property": "Seebeck coefficient against doping and temperature", "of": {"carriers": "electrons"}, "method": {"name": "Boltzmann equation at a constant relaxation time, on HSE06's bands with spin–orbit coupling, as our own script fitted them to its levels and r²SCAN's", "program": "The DFT code and BoltzTraP2 26.3.1", "known_error": "In our tests on five undoped semimetals at 300 K, it had the wrong sign in two, and missed the measured coefficients by 8 to 79 μV/K, while it gave another, Fe₂VAl, a false gap of about 1 eV. In later tests with the DFT code on ScAs and WSi₂, whose bands overlap by over 1 eV, it had the right signs, and missed their small coefficients by up to 7 μV/K. In our tests on 16 doped crystals with gaps under 1 eV in r²SCAN, it missed 66 measured coefficients by 20 μV/K in the median, and nine in ten by under 70."}, "notes": ["BoltzTraP2 interpolated the bands from 387 k-points that symmetry leaves distinct, and misses further points near the edges by about 1 meV.", "Each mass is that of one parabolic band with as many electrons and the same conductivity or Seebeck coefficient. Those are of the electrons alone, and count the undoped crystal's own among them.", "The values without an axis are for grains of all orientations side by side.", "While one sign of carrier conducts, the coefficient depends on how the relaxation time changes with energy, and not on its length. The second set of values has scattering in proportion to the density of states, which in doped crystals missed measurements by more, nearly always falling short, and sometimes had the wrong sign.", "Doping only moves the Fermi level in the static crystal's bands, which is crude at 10²¹ per cm³. Phonon drag and polarons are left out, and whether the crystal can be so doped or so heated isn't calculated.", "The remaining notes are on the crystal's structure and ground state.", "Without spin–orbit coupling, the gap in r²SCAN+rVV10 of a compound of Pb, Bi or Po can be far wider than the real one, as it is in PbTe and Bi₂Te₃.", "With spin–orbit coupling a gap in r²SCAN+rVV10 is usually too narrow, so it needn't be nearer the real one than the gap without."], "caution": "Some of these results are doubtful; see the notes after them.", "values": {"net_doping_per_cm3": [1e+18, 1e+19, 1e+20, 1e+21], "seebeck_coefficient_microvolt_per_K": {"300 K": [-48, -161, -70, null], "600 K": [-4, -110, -129, null], "900 K": [-7, -46, -158, -78]}, "seebeck_coefficient_with_scattering_by_density_of_states_microvolt_per_K": {"300 K": [-64, -75, -13, null], "600 K": [-23, -60, -40, null], "900 K": [-24, -35, -57, -13]}, "seebeck_coefficient_by_axis_microvolt_per_K": {"a": {"300 K": [-59, -150, -70, null], "600 K": [-4, -107, -129, null], "900 K": [-6, -44, -155, -71]}, "c": {"300 K": [4, -204, -68, null], "600 K": [-4, -120, -131, null], "900 K": [-11, -51, -164, -95]}}, "conductivity_over_relaxation_time_1e18_per_ohm_m_s": {"300 K": [0.54, 2.0, 17, null], "600 K": [2.8, 3.2, 15, null], "900 K": [6.8, 7.0, 15, 90]}, "conductivity_over_relaxation_time_by_axis_1e18_per_ohm_m_s": {"a": {"300 K": [0.66, 2.4, 18, null], "600 K": [3.2, 3.7, 17, null], "900 K": [7.7, 7.8, 17, 96]}, "c": {"300 K": [0.29, 1.2, 13, null], "600 K": [2.0, 2.3, 12, null], "900 K": [5.1, 5.2, 11, 78]}}, "undoped_seebeck_coefficient_microvolt_per_K": {"300 K": 53, "600 K": 10, "900 K": -3}, "undoped_seebeck_coefficient_with_scattering_by_density_of_states_microvolt_per_K": {"300 K": -17, "600 K": -18, "900 K": -23}, "undoped_seebeck_coefficient_by_axis_microvolt_per_K": {"a": {"300 K": 36, "600 K": 10, "900 K": -2}, "c": {"300 K": 119, "600 K": 11, "900 K": -6}}, "undoped_conductivity_over_relaxation_time_1e18_per_ohm_m_s": {"300 K": 0.53, "600 K": 2.8, "900 K": 6.8}, "undoped_conductivity_over_relaxation_time_by_axis_1e18_per_ohm_m_s": {"a": {"300 K": 0.64, "600 K": 3.2, "900 K": 7.7}, "c": {"300 K": 0.32, "600 K": 2.0, "900 K": 5.0}}, "undoped_carriers_of_each_sign_per_cm3": {"300 K": 1.2e+18, "600 K": 7.7e+18, "900 K": 2.4e+19}, "fermi_level_above_the_conduction_band_bottom_eV": {"300 K": [0.0, 0.06, 0.21, null], "600 K": [0.0, 0.03, 0.19, null], "900 K": [0.01, 0.02, 0.15, 0.5]}, "conductivity_mass_in_electron_masses": {"300 K": [0.14, 0.14, 0.17, null], "600 K": [0.16, 0.16, 0.18, null], "900 K": [0.19, 0.19, 0.2, 0.31]}, "seebeck_mass_in_electron_masses": {"300 K": [0.27, 0.33, 0.52, null], "600 K": [0.41, 0.43, 0.55, null], "900 K": [0.53, 0.53, 0.6, 0.9]}, "highest_power_factor_over_relaxation_time_1e10_W_per_m_K2_s": {"300 K": 8.6, "600 K": 28, "900 K": 55}, "doping_at_that_power_factor_per_cm3": {"300 K": 2e+20, "600 K": 2e+20, "900 K": 1e+21}, "seebeck_coefficient_at_that_power_factor_microvolt_per_K": {"300 K": -58, "600 K": -100, "900 K": -78}, "with_a_coefficient_of_at_least_100_microvolt_per_K": {"highest_power_factor_over_relaxation_time_1e10_W_per_m_K2_s": {"300 K": 7.1, "900 K": 53}, "doping_at_that_power_factor_per_cm3": {"300 K": 4e+19, "900 K": 5e+20}, "seebeck_coefficient_at_that_power_factor_microvolt_per_K": {"300 K": -102, "900 K": -100}}, "gap_of_these_bands_eV": 0.05}, "structure": {"cell": {"a": 4.522, "c": 23.504}, "sites": [["Tl", "3a", 0, 0, 0], ["Bi", "3b", 0, 0, 0.5], ["Te", "6c", 0, 0, 0.242]], "relaxed_in": "r²SCAN+rVV10", "starting_structure": "a calculated one from the Materials Project"}, "ground_state": {"method": "r²SCAN+rVV10", "program": "dft", "energy_above_hull_meV_per_atom": 0, "magnetic_order": "none"}, "notes_on_the_results": {"notes": ["The bands are r²SCAN's, corrected by a fit to HSE06's own levels at 53 k-points. Near the edges the fit misses a point that is left out of it by about 1 meV, on average.", "The bands have a gap of 0.05 eV, against a gap of 0.06 eV in r²SCAN with spin–orbit coupling. A narrow gap or an overlap can change much with the method, and these results with it.", "Within 0.3 eV of their bottom, the conduction bands have minima at Γ (one valley) and at the zone-boundary point k = (0, 0.5, 1) (3 valleys, 0.06 eV higher). Here k is in the reciprocal axes of the conventional cell. Valleys with a barrier of under 15 meV between them count as one.", "The undoped crystal's own electrons and holes change the coefficient by 10 μV/K or more up to 10¹⁸ per cm³ at 300 K, up to 10¹⁹ at 600 K and up to 10²⁰ at 900 K, and the second set's often at heavier doping and lower temperature too. Those values hang on the gap, and on giving electrons and holes the same relaxation time.", "The undoped values hang on the gap, and the coefficient above all on the assumption that electrons and holes have the same relaxation time. At 300 and 600 K the two sets disagree even in its sign, so the bands alone don't settle it.", "A null Seebeck coefficient at one doping is where the Fermi level would lie over 0.5 eV beyond the gap, which wasn't calculated.", "The highest power factor is sought among the dopings of 10¹⁷ to 10²¹ per cm³ that give the coefficient the carriers' own sign, and leave the Fermi level within 0.5 eV of the gap. At 900 K it is still rising at one of those limits. At 300 and 900 K its coefficient is under 100 μV/K in size, so the carriers' own conduction of heat would leave a poor thermoelectric."]}, "run_times": {"this_property": ["r²SCAN single point, 2 runs (4 atoms): 7 s (64 k-points) and 10 s (256 k-points) on 4 vCPUs (AMD EPYC).", "r²SCAN single point with band energies, 3 runs (4 atoms, 196 k-points): from 5 s (bands at 11 k-points) to 15 s (bands at 98 k-points) on 4 vCPUs (AMD EPYC), summing to 27 s.", "r²SCAN+SOC single point with band energies, 3 runs (4 atoms, 196 k-points): from 10 s (bands at 4 k-points) to 15 s (bands at 35 k-points) on 4 vCPUs (AMD EPYC), summing to 37 s.", "r²SCAN+SOC single point with band energies, 3 runs (4 atoms, 196 k-points): from 11 s (bands at 124 k-points) to 14 s (bands at 186 k-points) on 16 vCPUs (AMD EPYC), summing to 36 s.", "Gaussian-process model of a hybrid's correction to the bands, 3 runs: 1 to 2 s each on 4 vCPUs (AMD EPYC), summing to 4 s.", "HSE06+SOC single point with band energies, 2 runs (4 atoms, 49 k-points, light settings): 67 s (bands at 20 k-points) and 80 s (bands at 25 k-points) on 16 vCPUs (AMD EPYC).", "BoltzTraP2, band interpolation and Boltzmann transport (4 atoms, 4 bands, 387 irreducible k-points): 13 s on 4 vCPUs (AMD EPYC).", "BoltzTraP2, band interpolation and search for valleys (4 atoms, 4 bands, 387 irreducible k-points): 12 s on 4 vCPUs (AMD EPYC).", "Together these used 56 vCPU-minutes."]}}